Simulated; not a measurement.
{"formula": "SnS2", "space_group": "P-3m1", "property": "point defect", "of": {"defect": "S on Sn's site"}, "method": {"name": "HSE06 supercell at one k-point, with the atoms relaxed from where r²SCAN+rVV10 left them after a search in PBEsol, and corrected for its size, with r²SCAN+rVV10's changes of energy in a larger supercell of 108 atoms", "program": "VASP 6.6.1, with our DFT code for the band gap and the permittivities, and pydefect 0.10.1 for the correction", "known_error": "This sort of defect wasn't checked systematically, but donors' levels deeper than 0.1 eV were 0.3 eV from measured ones on average, and anion vacancies' 0.5 eV; those tests had no larger supercell and no relaxation in the hybrid."}, "notes": ["Charges from +2 to 0 were calculated, in a supercell of 54 atoms whose images lie 11.0 Å apart. There, at one mean-value k-point, away from Γ, VASP relaxed eight defect structures with PBEsol, and then, with r²SCAN+rVV10, the best at each charge that the defect held. A relaxation stops, often at its first step in the second functional, once it is predicted to gain under 4 meV more in the first or 8 meV in the second, and that gain is counted. One that runs out of steps may have up to 50 meV left. The size correction (after Kumagai and Oba) uses a static permittivity of 5.6 to 17.0 by axis.", "Only the nearest neighbours are listed, so longer bonds may be left out.", "The remaining notes are on the crystal's structure and ground state.", "The gap in r²SCAN+rVV10 is typically 20 to 30% too narrow, by our tests."], "caution": "Some of these results are doubtful; see the notes after them.", "values": {"host_band_gap_eV": 2.4, "stable_charges": [1, 0], "further_charges_may_be_stable": true, "transition_levels": [{"charges": "+1/0", "above_valence_band_eV": 0.33, "below_conduction_band_eV": 2.07}], "capture_of_a_carrier": {"charge_before": 1, "captures": "electron", "zero_phonon_line_eV": 2.07, "relaxation_energy_eV": 0.39, "mean_phonon_energy_meV": 35, "huang_rhys_factor": 11.1, "classical_barrier_to_nonradiative_capture_eV": 1.8, "emission_peak_if_radiative_eV": 1.68, "emission_width_at_300_K_eV": 0.36}}, "structure": {"cell": {"a": 3.661, "c": 5.965}, "sites": [["Sn", "1a", 0, 0, 0], ["S", "2d", "1/3", "2/3", 0.2455]], "relaxed_in": "r²SCAN+rVV10", "starting_structure": "a calculated one from the Materials Project"}, "ground_state": {"method": "r²SCAN+rVV10", "program": "our DFT code", "energy_above_hull_meV_per_atom": 0, "magnetic_order": "none"}, "notes_on_the_results": {"notes": ["VASP then relaxed the perfect cell and three of the defect's structures in HSE06, on the same lattice but without dispersion forces. The perfect cell's atoms moved by up to 0.02 Å, which gained 0.11 eV, and the defect's structures were given the same moves beforehand. The valence-band top is the perfect cell's highest level, moved by r²SCAN's step from its k-point to the true top. The gap of 2.40 eV is HSE06's by our DFT code on r²SCAN's structure, plus the 0.08 eV by which relaxing widened it at the cell's k-point. These values leave out spin–orbit coupling, which hardly changes the ground state's gap.", "With r²SCAN+rVV10, VASP also relaxed the states that are stable or nearly so in a larger supercell, of 108 atoms whose images lie 14.0 Å apart, and corrected them likewise. That changed their energies by −0.02 eV at +1 and +0.03 eV at 0. HSE06 wasn't run in that cell, and its energies at those charges are given the same changes.", "As the Fermi level rises through the gap, the defect's charge goes from +1 to 0. (+1/0) lies 0.33 eV above the valence-band top and 2.07 eV below the conduction-band bottom. No negative state was found to be stable in the gap.", "Counting from the valence-band top, the study from r²SCAN+rVV10's energies, in HSE06's gap of 2.32 eV on r²SCAN's structure, has (+1/0) at 0.34 eV.", "At a charge of +1, with one unpaired electron and 89% of the atoms' spin on seven S, it has 6 S at 2.34 to 2.38 Å, where Sn had 6 S at 2.56 Å. At a charge of 0, it has 6 S at 2.43 to 2.46 Å, where Sn had 6 S at 2.56 Å.", "The defect's own relaxation in HSE06 gained 0.12 eV at +2, 0.03 eV at +1 and 0.01 eV at 0.", "At a charge of +1 the defect can capture an electron from the conduction-band bottom, which frees 2.07 eV. The atoms then move, by 1.5 amu^½ Å in mass-weighted distance, and give 0.39 eV to phonons, so the emission peaks at 1.68 eV. Of that relaxation, 0.15 eV is the correction for the cell's size, mostly for the ions' polarisation beyond it. The motion and its forces are only those within the cell. By the forces that set off that motion, the phonons' mean energy is 35 meV, and so the Huang–Rhys factor is 11. That makes the band 0.28 eV wide at half its height in the cold, and 0.36 eV at 300 K. The two states' parabolas cross 1.8 eV up, which is the classical barrier to capture without light. Any error in HSE06's gap passes into these energies. Stiff modes rule the phonons' mean energy, so the Huang–Rhys factor is a lower bound. In our one test, HSE06 put the emission of C in GaN 0.6 eV too low.", "No run was made at a negative charge, since the search stops where PBEsol shows no level of the defect's own for more electrons, so such a state isn't ruled out."]}, "run_times": {"this_property": ["Our DFT code, r²SCAN single point, 2 runs (3 atoms): 4 s (196 k-points) and 5 s (700 k-points) on 4 vCPUs (AMD EPYC).", "Our DFT code, r²SCAN single point with band energies, 4 runs (3 atoms): from 3 s (196 k-points, bands at 32 k-points) to 4 s (288 k-points, bands at 4 k-points) on 4 vCPUs (AMD EPYC), summing to 15 s.", "Our DFT code, HSE06 single point with band energies (3 atoms, 196 k-points, bands at 6 k-points): 25 s on 16 vCPUs (AMD EPYC).", "Our DFT code, r²SCAN DFPT Γ-point phonons, permittivity and Born charges with their ground state (3 atoms, 243 k-points, 243-point k-mesh for the density and further k-points of its own for the field's response): 14 s on 4 vCPUs (AMD EPYC).", "pydefect, finite-size charge corrections, 9 runs: 2 to 3 s each on 4 vCPUs (AMD EPYC), summing to 23 s.", "Its runs, timed or not, include those on the perfect crystal, and the semilocal search for the defect's structures."]}}